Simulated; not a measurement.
{"what": "The least recoil energy that knocks GeCl off a surface, as in sputtering and in the ion step of plasma atomic layer etching", "surface": "Si₀.₅Ge₀.₅(100)-(2×1), with one H on each dimer atom, then modified (H replaced by Cl: 8 in the cell, or 6.5 per nm²)", "kick": "It's given to the group GeCl, led by its Ge, along the outward normal. All its atoms get the same velocity, whereas a real collision usually hits one. Of a recoil of the Ge alone, only 67% would be the motion of the group as a whole, so its threshold could be quite different.", "series": "Other records change the material, its ending, the modifier, its coverage, the kicked atoms or the angle.", "method": "Born–Oppenheimer molecular dynamics in plane-wave PAW DFT, with r²SCAN in VASP, a cutoff of 400 eV and no dipole correction. It has a shifted 2×2 mesh, Gaussian smearing of 0.08 eV, whose free energy it follows, and the PAW files Cl, Ge, H and Si.", "search": "The kicked atoms are given one common velocity, and the rest start still, at 0 K. Velocity Verlet moves them on VASP's forces, with no thermostat and a time step that keeps each move under about 0.1 Å. As bonds stretch, the electrons are solved again from spin-polarised starts, and a lower state is taken. A trial near the threshold then goes back to about where that state became the lower. The energy that it still gains is added to the outward motion of the kicked atoms and their ligands. A trial ends once the leading atom has turned back, or has come clear, with whatever it carries, by 2.5 Å more than the covalent radii's sum and at least 4 Å, or by 0.8 Å less once it's over the whole slab and pulled by under 0.2 eV/Å. One that does neither in 1.6 ps or 700 steps, or that nears the slab's next image, counts as not leaving. One that is clear counts as leaving if it has energy to spare. That is its kinetic energy along the normal, less the binding that remains and the numerical drift of the total energy, of which a hot molecule, or one with atoms that weren't kicked, is charged only its rise's share. The binding comes from the slab and the fragment calculated apart, each neutral and as it stands. Kicks are tried until one that takes it off and one that doesn't lie within 6%. That assumes that a stronger kick never does less, which can fail where the atom runs into others or can take them with it. Where that seemed likely, a weaker kick was tried too.", "limits": "This is one site and one direction, and counts only the first flight. What leaves is taken to be neutral, and the electrons stay in their lowest state that was found. Their total spin is free to change, which a real flight may be too quick for, and would then cost more. There are no vibrations, which would spread the threshold, and no spin–orbit coupling, which would lower it for a heavy open-shell atom. It isn't the ion energy at which sputtering begins, since an ion passes on only part of its energy, and that has to be turned outwards.", "check_against_measurements": "Three thresholds in r²SCAN were checked against electron-beam damage. A threshold's largest part is the energy to free an atom, which was checked by 24 elements' cohesive energies, without zero-point or spin–orbit terms. In r²SCAN those are a mean of 0.36 eV (6%) off, and the differences between elements 0.51 eV (25%), of which 94% have the right sign. The three thresholds meet the marks that were set beforehand, and those differences miss theirs, of 20%. Neither check has a surface of this sort, so it's unchecked.", "slab": "Cl₈Ge₂₈H₁₆Si₂₈, over 122 Å². The slab was cut from the bulk crystal, with 7 atomic layers and an H-capped back. The lowest 2 layers and their H are held. Of the surface before its modification: The alloy is one random arrangement, with each layer half Ge and every dimer Si–Ge, whereas Ge gathers at a real face. The modified layer is the lowest, in r²SCAN+rVV10 in our DFT code, of those that learned potentials proposed after 7,643 trial structures. A plasma leaves a layer that is less ordered, and often thicker. Its lattice is r²SCAN+rVV10's, from our DFT code. Its free atoms were relaxed in r²SCAN in VASP, to a largest force of 0.04 eV/Å.", "threshold_in_r²SCAN": {"eV": 7.82, "between_eV": [7.49, 7.902], "found": "where the spare energy vanishes, by interpolation", "the_Ge_leaves_just_above_it_as": "GeCl", "ratio_to_the_frozen_removal_energy": 1.44}, "the_kicked_atoms": {"about": "In r²SCAN, before the kick. Bonds are judged by distance, up to 1.25 times the covalent radii's sum, but none is counted between a compound's cations, and only one for an H on a non-metal. Bader's charges scatter by about 0.1 e between like atoms, and divide a bond between the host's own atoms unreliably.", "kicked_mass_Da": 108.1, "depth_of_the_Ge_under_the_highest_atom_Å": 2.09, "bonds_to_the_rest_Å": {"Ge–Si": [2.4, 2.41, 2.46]}, "bonds_within_the_group_Å": {"Ge–Cl": [2.17]}, "Bader_charges_e": {"the_kicked_Ge": 0.21, "the_whole_group": -0.3, "mean_of_the_atoms_that_hold_it": {"Si": 0.48}}, "the_slab's_gap_on_these_k_points_eV": 1.5}, "frozen_removal_energy": {"about": "The energy to take the kicked atoms far away with every atom frozen, theirs and the slab's, as single points on the r²SCAN structure. The slab and the free atoms are each neutral, and each the lowest that a few starting spins led to. The other methods start from r²SCAN's electronic states, and only rVV10 has long-range dispersion. Nothing relaxes, so it's more than a desorption energy.", "eV": {"r²SCAN": 5.43, "r²SCAN+rVV10": 5.71, "PBEsol": 5.38, "RPBE": 4.48, "HSE06": 5.47}, "the_methods": "agree that it costs energy", "spread_eV": 1.23, "spread_%_of_r²SCAN's": 22.6, "moments_in_r²SCAN_μB": {"free GeCl": 1, "the slab that is left": 1.0}}, "trials_in_r²SCAN": [{"kick_eV": 7.49, "outcome": "GeCl comes clear, but would fall back", "after_fs": 310, "steps_calculated": 85, "highest_rise_of_the_group's_centre_Å": 4.12, "kinetic_energy_along_the_normal_eV": 0.04, "binding_that_remains_eV": 0.25, "spare_eV": -0.24, "gained_by_changes_of_spin_state_eV": 0.01, "drift_of_the_total_energy_%_of_the_kick": 0.8}, {"kick_eV": 7.902, "outcome": "GeCl leaves", "after_fs": 263, "steps_calculated": 74, "highest_rise_of_the_group's_centre_Å": 4.46, "kinetic_energy_along_the_normal_eV": 0.36, "binding_that_remains_eV": 0.25, "spare_eV": 0.06, "gained_by_changes_of_spin_state_eV": 0.04, "drift_of_the_total_energy_%_of_the_kick": 0.9}], "the_slowest_flight_that_left": {"about": "In r²SCAN, after the kick of 7.902 eV. The rise, the kinetic energy and the pull are along the normal, for the centre of mass of the kicked atoms with any ligands that hung on them, less any that have broken away. Their moment is that within the PAW spheres, which hold only part of it.", "columns": ["fs", "rise_Å", "kinetic_energy_eV", "the_cell's_potential_energy_eV", "pull_back_eV_per_Å", "moment_μB"], "rows": [[14.89, 0.55, 6.98, 0.88, 3.08, 0.0], [30.22, 1.05, 5.11, 2.45, 4.06, 0.0], [47.61, 1.52, 3.33, 3.91, 2.86, 0.0], [72.01, 2.06, 2.31, 4.68, 1.33, 0.0], [95.86, 2.51, 1.75, 5.02, 1.16, 0.03], [127.66, 3.03, 1.22, 5.51, 0.92, 0.0], [163.43, 3.5, 0.81, 5.95, 0.78, 0.0], [211.13, 4.01, 0.51, 6.29, 0.49, 0.21]], "hardest_pull_eV_per_Å": 4.1, "at_a_rise_of_Å": 1.13, "as_GeCl_comes_clear": {"angle_from_the_normal_deg": 36, "kinetic_energy_of_its_sideways_motion_eV": 0.19, "kinetic_energy_of_its_rotation_and_vibration_eV": 0.16, "kinetic_energy_of_the_slab_eV": 1.15, "largest_move_of_an_atom_of_the_slab_Å": 1.38}}, "tests_of_the_method": {"The frozen removal energy in r²SCAN on a Γ-centred 3×3 mesh": {"eV": 5.43, "difference_eV": 0.0, "difference_%": 0.0}}, "structure": {"about": "In Å, with atoms counted from 0.", "cell": [[11.067, 0.0, 0.0], [0.0, 11.067, 0.0], [0.0, 0.0, 25.2]], "symbols": ["Si", "Si", "Ge", "Si", "Ge", "Si", "Ge", "Ge", "Ge", "Si", "Ge", "Si", "Si", "Si", "Ge", "Ge", "H", "H", "H", "H", "H", "H", "H", "H", "H", "H", "H", "H", "H", "H", "H", "H", "Si", "Ge", "Ge", "Si", "Ge", "Si", "Si", "Ge", "Si", "Ge", "Si", "Ge", "Si", "Ge", "Ge", "Si", "Ge", "Si", "Si", "Ge", "Si", "Ge", "Ge", "Si", "Ge", "Si", "Si", "Ge", "Ge", "Ge", "Si", "Si", "Si", "Ge", "Si", "Ge", "Si", "Ge", "Si", "Ge", "Cl", "Cl", "Cl", "Cl", "Cl", "Cl", "Cl", "Cl"], "positions": [[8.3, 5.533, 2.959], [0.0, 8.3, 2.959], [8.3, 0.0, 2.959], [0.0, 2.767, 2.959], [2.767, 5.533, 2.959], [5.533, 8.3, 2.959], [2.767, 0.0, 2.959], [5.533, 2.767, 2.959], [9.683, 4.15, 4.343], [1.383, 6.917, 4.343], [9.683, 9.683, 4.343], [1.383, 1.383, 4.343], [4.15, 4.15, 4.343], [6.917, 6.917, 4.343], [4.15, 9.683, 4.343], [6.917, 1.383, 4.343], [7.483, 4.721, 2.046], [9.133, 6.326, 2.044], [0.831, 9.102, 2.049], [10.237, 7.505, 2.044], [7.467, 10.225, 2.018], [9.121, 0.841, 2.006], [10.257, 1.954, 2.036], [0.807, 3.582, 2.037], [3.584, 6.371, 2.0], [1.93, 4.685, 2.029], [6.342, 9.119, 2.042], [4.724, 7.488, 2.036], [1.928, 10.234, 2.017], [3.598, 0.842, 2.015], [6.372, 3.599, 2.017], [4.704, 1.916, 2.021], [0.049, 5.514, 5.702], [2.754, 8.28, 5.74], [11.068, 0.044, 5.762], [2.724, 2.806, 5.672], [5.537, 5.532, 5.722], [8.257, 8.301, 5.685], [5.546, 11.048, 5.714], [8.332, 2.742, 5.786], [1.366, 4.126, 7.124], [4.165, 6.923, 7.214], [1.403, 9.704, 7.064], [4.115, 1.384, 6.991], [6.939, 4.165, 7.066], [9.66, 6.899, 6.989], [6.904, 9.665, 7.162], [9.716, 1.4, 7.222], [2.73, 5.492, 8.593], [5.539, 8.307, 8.636], [2.77, 11.056, 8.38], [5.537, 2.775, 8.371], [8.279, 5.542, 8.376], [11.055, 8.322, 8.367], [8.338, 11.059, 8.619], [0.036, 2.765, 8.567], [4.219, 4.099, 9.938], [6.971, 6.846, 9.85], [4.104, 9.769, 9.849], [6.833, 1.415, 9.929], [9.654, 4.229, 9.861], [1.297, 6.965, 9.919], [9.775, 9.627, 9.9], [1.435, 1.296, 9.827], [6.04, 5.097, 11.127], [8.818, 7.776, 11.09], [5.014, 0.444, 11.132], [7.761, 3.327, 11.129], [10.553, 6.033, 11.149], [2.247, 8.88, 11.093], [0.481, 10.61, 11.081], [3.27, 2.182, 11.116], [11.022, 5.526, 13.071], [8.282, 2.843, 13.177], [11.051, 11.139, 12.995], [2.715, 2.689, 13.15], [8.264, 8.316, 13.116], [2.756, 8.388, 13.144], [5.505, -0.071, 13.047], [5.555, 5.628, 13.041]], "held_atoms": [0, 1, 2, 3, 4, 5, 6, 7, 8, 9, 10, 11, 12, 13, 14, 15, 16, 17, 18, 19, 20, 21, 22, 23, 24, 25, 26, 27, 28, 29, 30, 31], "kicked_atoms": [65, 76], "direction_of_the_kick": [0, 0, 1], "moves_of_over_0.2_Å_by_the_end_of_the_trial_at_7.902_eV": {"Ge 48": [-0.06, 0.02, 0.23], "Ge 54": [-0.13, 0.16, -0.02], "Ge 56": [-0.03, 0.08, 0.24], "Si 57": [0.12, 0.22, -0.09], "Ge 60": [0.05, 0.11, 0.22], "Ge 61": [-0.15, -0.1, 0.34], "Si 62": [-0.24, -0.04, -0.03], "Si 63": [-0.07, -0.02, 0.22], "Si 64": [0.12, 0.21, 0.07], "Ge 65": [-0.01, 0.25, 4.7], "Si 68": [0.21, -0.29, 0.59], "Ge 69": [-0.1, 0.03, 0.18], "Si 70": [-0.19, -0.08, 0.08], "Ge 71": [0.06, 0.01, 0.25], "Cl 72": [1.01, -0.93, -0.18], "Cl 73": [-0.17, 0.09, 0.22], "Cl 74": [-0.23, -0.36, 0.14], "Cl 75": [0.56, -0.55, 0.38], "Cl 76": [1.65, -1.66, 3.96], "Cl 77": [-0.1, 0.13, 0.23], "Cl 79": [0.33, 0.27, 0.11]}}, "run_times": ["r²SCAN relaxation in VASP (80 atoms): 435 s on 32 vCPUs (AMD EPYC).", "single point in VASP (r²SCAN), 6 runs (78 to 80 atoms): 62 to 755 s each on 32 vCPUs (AMD EPYC).", "single points of a free atom or molecule in VASP, in several spin states (r²SCAN), 3 runs (2 atoms): 52 to 95 s each on 16 vCPUs (AMD EPYC, Intel Xeon).", "a leg of a r²SCAN trajectory in VASP, 3 runs (80 atoms): 1,367 to 4,563 s each on 32 vCPUs (AMD EPYC, Intel Xeon).", "single points in VASP (r²SCAN, r²SCAN+rVV10, PBEsol, RPBE), 2 runs (78 to 80 atoms): 134 to 898 s each on 32 vCPUs (AMD EPYC).", "single points of a free atom or molecule in VASP, in several spin states (r²SCAN, r²SCAN+rVV10, PBEsol, RPBE) (2 atoms): 115 s on 16 vCPUs (AMD EPYC).", "r²SCAN single point in VASP, with Bader's charges by critic2 (80 atoms): 183 s on 32 vCPUs (AMD EPYC).", "single points in VASP (r²SCAN, HSE06), 2 runs (78 to 80 atoms): 937 to 3,560 s each on 32 vCPUs (AMD EPYC, Intel Xeon).", "single points of a free atom or molecule in VASP, in several spin states (r²SCAN, HSE06) (2 atoms): 76 s on 16 vCPUs (AMD EPYC)."]}